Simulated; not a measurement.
{"property": "capture of carriers at a defect's level", "host": "wurtzite ZnO", "formula": "ZnO", "space_group": "P6_3mc", "defect": "In on a site of Zn next to a vacancy of Zn", "symbol": "In_Zn–v_Zn", "level": "(0/-1)", "series": ["Capture at the levels of In_Zn–v_Zn in wurtzite ZnO", "Capture at the (0/-1) level of In_Zn in wurtzite ZnO, alone and with a neighbouring defect", "Capture at the (0/-1) level of v_Zn in wurtzite ZnO, alone and with a neighbouring defect"], "method": "Every value is calculated by DFT, and not measured, in our plane-wave PAW DFT code. Each is under its method's name: the screened hybrid HSE06; DD-r²SCAN, which is r²SCAN with a share of 1/ε∞ = 0.229 of unscreened exact exchange; the middle-range hybrid HISS; or plain r²SCAN, whose gap is too narrow. The cell has 140 sites, on r²SCAN's lattice, with one mean-value k-point and smooth cutoffs centred on 510 eV (HSE06 and HISS) and 540 eV (DD-r²SCAN and r²SCAN). Each charge's start came from a search of many sites, shapes and spins in r²SCAN and HSE06, on an earlier build. HSE06 relaxed those starts. To find two states that a downhill path joins, one charge's structure is then given the other charge and relaxed. Each method relaxed both states at those spins, and followed each along the line through the minima, with closed shells kept unpolarised. Lower electronic states were searched for at both minima's structures, and not at the other points. The points take a looser SCF tolerance than the default, which moved a test's energy by under 0.2 meV. Where the carrier leaves its orbital on the defect, the difference of the two curves is extended as a straight line. Levels have Kumagai and Oba's correction (Phys. Rev. B 89, 195205), and count from that method's own band edges. The ions beyond the cell are added, as a second vibration that a point charge displaces, to the relaxation energies, Huang–Rhys factors, light, barriers and cross-sections. Cross-sections follow Alkauskas, Yan and Van de Walle (Phys. Rev. B 90, 075202), on each method's anharmonic curves. All take HSE06's electron–phonon coupling with the bands within 26 meV of the edge, uncorrected for the cell's charge, and a point charge's Sommerfeld factor at HSE06's harmonic mean mass. That analysis is by our own code. There is no spin–orbit coupling, dispersion term, vibrational entropy or narrowing of the gap by vibrations.", "lab_check": {"result": "This kind missed most of the marks that were set before it was compared with measurements. Only its levels passed. The figures are HSE06's, mostly for Si, Ge and GaN, and no gate oxide or silicon nitride was checked.", "levels": "Passed in HSE06 and DD-r²SCAN, and missed in the other two. 55 of 57 were found, and missed by 0.13 eV on average (10% of the gap), and by up to 0.67. DD-r²SCAN's missed by 0.13, HISS's by 0.18 and r²SCAN's by 0.28. Differences within a host missed by 0.14 eV, which is 90% of their mean size, though those over 0.2 eV had the right sign in 93% of pairs. The only three in oxides (Ga₂O₃ and ZnO) were all about 0.4 eV too shallow (34 to 71% of their depth). HSE06's gaps of GaN and AlN are 8% too narrow, and the other hybrids' 5 to 16% too wide. Oxides' gaps may be further off.", "relaxation_energies": "Missed. 20 were too large by 0.17 eV on average (53% of the measured mean), as an offset and not a factor, and the other hybrids' were larger still. In GaN about 0.07 eV of that comes from how the measured ones are defined. Changes within a host were good to 28%, and those over 0.1 eV had the right sign in 96% of pairs. Ten phonon energies were 37% too low, largely as they leave out the ions beyond the cell.", "light": "Missed. All 16 energies were too low, by 0.45 eV on average (17%; DD-r²SCAN's missed by 12% and HISS's by 11%) and by up to 1.3 in ZnO, though changes over 0.2 eV within a host all had the right sign. Ten widths in GaN were within 11% on average, but their order was unreliable.", "cross_sections": "Missed badly. 30 of 44 got a value. The 16 that release under three times their relaxation energy were off by a median factor of 10, and by up to 10⁵. The other 14 were off by a median factor of about 6,000, and by up to 10¹⁰ or more, nearly all too low, as were all 7 at attractive centres.", "barriers": "Missed. The cross-sections' own had a value for only 11, which missed by 0.02 eV on average, or as much as their size. Of the 16 classical barriers on the curves, 8 were under 0.1 eV, and the rest were 0.12 to 2.3 eV. So a high barrier or a small cross-section here doesn't show that the real capture is slow."}, "known_error": "A random sample, of 69 levels of 25 defects, was repeated in HSE06 in a cell about twice as large, at one k-point. In gaps over 2 eV the levels moved by 0.3% of the gap on average, the relaxation energies by 1.5% of their mean and the barriers by 5% of theirs. In narrower gaps those were 1.3%, 7% and 27%, the last mostly in a few cases. Cross-sections typically moved under twofold, but at worst by over 10⁵ (in Ge). By the later, fuller set of those repeats, about one in nine distances between the minima, and one in seven Huang–Rhys factors, moved by 10% or more. Searching 26 crossings in all coordinates changed their barriers by about 20% of their mean, and lowered 5 by over 0.1 eV. In a small cell, VASP's HSE06 repeated 172 sums of the two relaxation energies to 0.3% of their mean in the wider gaps, and to 0.5% in the narrower. In one more it ended in another electronic state, and was 55% higher. A barrier that rests on an extended curve is rough. Searching 61 defects again, with three times the random moves, found a lower state at 7 of their 183 stable charges (4%).", "definitions": "Q is the mass-weighted distance along the straight line from the higher charge's minimum (x = 0) to the lower's (x = 1). A charge's relaxation energy is its energy at the other's structure above its own minimum. Its phonon energy is from the cell's curvature along Q about that minimum, and its Huang–Rhys factor counts the phonons in its relaxation. A barrier on the curves is the least classical energy at which the two states meet, with the carrier at its band's edge. Tunnelling or a crossing off the line can make a real activation energy far lower, and a repulsive centre's field adds to it. Marcus's is (released − λ)²/4λ, for the mean relaxation energy λ, where the two are within twofold. A capture is inverted if it releases more than the final charge's relaxation energy. Light's energies are vertical ones, between the level and that band's edge. They're given where they lie in the gap and both charges keep the carrier on the defect, and don't show that it glows. A width is at half height, for a Gaussian. It takes one vibration along the line for all those in the cell, and so is narrower than they would give wherever soft and stiff ones both take part. A cross-section is for direct capture by many phonons alone, into one final structure, and is the coefficient over √(3kT/m), with the density-of-states mass. It leaves out capture through excited or hydrogen-like states, other vibrations, Auger capture and light, so a real one can be far larger. The carrier is taken to be in its band, though many oxides trap holes by themselves. A host's atom between the sites, with an empty site beside it, has sometimes just swung aside by about 1 Å, with its bonds whole. A small v is a vacancy.", "notes_with_values_in_HSE06_unless_they_name_another_method": ["Some of these results are doubtful; see the notes after them."], "band_gap_eV": {"HSE06": 2.54, "DD-r²SCAN": 3.35, "HISS": 3.46, "r²SCAN": 1.26}, "level_above_valence_band_eV": {"HSE06": 0.81, "DD-r²SCAN": 1.32, "HISS": 1.34, "r²SCAN": 0.27}, "distance_between_the_minima_u½Å": {"HSE06": 2.44, "DD-r²SCAN": 2.55, "HISS": 2.63, "r²SCAN": 1.06}, "longest_move_of_an_atom_Å": {"HSE06": 0.16, "DD-r²SCAN": 0.17, "HISS": 0.18, "r²SCAN": 0.05}, "part_of_each_relaxation_energy_from_ions_beyond_the_cell_eV": 0.21, "states": [{"charge": 0, "net_spin_μB": 1, "structure_in_HSE06": "One In lies on a 4-fold site of Zn, with 4 O at 1.98 to 2.16 Å. A 4-fold site of Zn is empty, 2.94 Å from the In.", "relaxation_energy_eV": {"HSE06": 0.56, "DD-r²SCAN": 0.76, "HISS": 0.92, "r²SCAN": 0.26}, "phonon_energy_meV": {"HSE06": 26, "DD-r²SCAN": 27, "HISS": 28, "r²SCAN": 21}, "Huang_Rhys_factor": {"HSE06": 17.0, "DD-r²SCAN": 23.0, "HISS": 28.0, "r²SCAN": 5.6}}, {"charge": -1, "net_spin_μB": 0, "structure_in_HSE06": "One In lies 0.30 Å from a 4-fold site of Zn, with 4 O at 1.97 to 2.17 Å. A 4-fold site of Zn is empty, 2.94 Å from the In.", "relaxation_energy_eV": {"HSE06": 0.88, "DD-r²SCAN": 0.98, "HISS": 1.08, "r²SCAN": 0.29}, "phonon_energy_meV": {"HSE06": 32, "DD-r²SCAN": 33, "HISS": 35, "r²SCAN": 24}, "Huang_Rhys_factor": {"HSE06": 24.0, "DD-r²SCAN": 26.0, "HISS": 28.0, "r²SCAN": 6.2}}], "electron_capture": {"reaction": "In_Zn–v_Zn(0) + e⁻ → In_Zn–v_Zn(-1)", "centre": "neutral", "energy_released_eV": {"HSE06": 1.73, "DD-r²SCAN": 2.03, "HISS": 2.12, "r²SCAN": 0.99}, "Marcus's_barrier_eV": {"HSE06": 0.36, "DD-r²SCAN": 0.39, "HISS": 0.32, "r²SCAN": 0.46}, "emitted_light_eV": {"HSE06": 0.86, "DD-r²SCAN": 1.05, "HISS": 1.05, "r²SCAN": 0.7}, "its_width_at_0_K_eV": {"HSE06": 0.45, "DD-r²SCAN": 0.47, "HISS": 0.49, "r²SCAN": 0.31}, "absorbed_light_that_frees_the_carrier_eV": {"HSE06": 2.29, "DD-r²SCAN": 2.78, "HISS": 3.04, "r²SCAN": 1.25}, "direct_multiphonon_cross_section_at_300_K_cm²": {"HSE06": 1.2e-18, "DD-r²SCAN": 1.8e-19, "HISS": 2.8e-19, "r²SCAN": 5e-20}, "its_range_among_the_hybrids_in_decades": 0.8, "in_HSE06": {"coupling_eV_per_u½Å": 0.004, "coupling_taken_at": "In_Zn–v_Zn(-1)", "Sommerfeld_factor_at_300_K": 1.0, "coefficient_at_300_K_cm³_per_s": 2.7e-11, "cross_section_cm²": {"150 K": 2.8e-19, "450 K": 3.1e-18}, "its_activation_energy_near_300_K_eV": 0.06}}, "hole_capture": {"reaction": "In_Zn–v_Zn(-1) + h⁺ → In_Zn–v_Zn(0)", "centre": "attractive", "energy_released_eV": {"HSE06": 0.81, "DD-r²SCAN": 1.32, "HISS": 1.34, "r²SCAN": 0.27}, "barrier_rests_on_an_extended_curve_in": "HSE06, DD-r²SCAN and HISS", "barrier_on_the_curves_eV": {"HSE06": 0.06, "HISS": 0.06, "r²SCAN": 0.0}, "Marcus's_barrier_eV": {"HSE06": 0.0, "DD-r²SCAN": 0.06, "HISS": 0.03, "r²SCAN": 0.0}, "emitted_light_eV": {"HSE06": 0.25, "DD-r²SCAN": 0.57, "HISS": 0.42}, "absorbed_light_that_frees_the_carrier_eV": {"HSE06": 1.69, "DD-r²SCAN": 2.3, "HISS": 2.42, "r²SCAN": 0.56}, "doubts_on_the_cross_section": "With the coupling at In_Zn–v_Zn(-1) instead, HSE06 gives 1.6e-14 cm². A value over 2.5e-14 cm² passes what s-wave scattering allows at 300 K, so it only shows that the capture is very fast.", "direct_multiphonon_cross_section_at_300_K_cm²": {"HSE06": 2.4e-13, "DD-r²SCAN": 5.5e-14, "HISS": 1.5e-13, "r²SCAN": 2.2e-13}, "its_range_among_the_hybrids_in_decades": 0.6, "in_HSE06": {"coupling_eV_per_u½Å": 0.045, "coupling_taken_at": "In_Zn–v_Zn(0)", "Sommerfeld_factor_at_300_K": 15.0, "coefficient_at_300_K_cm³_per_s": 2.2e-06, "cross_section_cm²": {"150 K": 4.1e-13, "450 K": 2e-13}, "its_activation_energy_near_300_K_eV": -0.02}}, "agreement_between_methods": {"the_level_lies": {"in the gap's lower half": "HSE06, DD-r²SCAN, HISS and r²SCAN"}, "the_lower_barrier_on_the_curves_is": {"the hole's": "HSE06, DD-r²SCAN, HISS and r²SCAN"}, "the_electron's_capture_is": {"inverted": "HSE06, DD-r²SCAN, HISS and r²SCAN"}, "the_hole's_capture_is": {"inverted": "HSE06, DD-r²SCAN, HISS and r²SCAN"}, "range_of_λ_among_the_hybrids_as_percent_of_its_mean": 33}, "atoms_in_HSE06": {"orbital_that_takes_the_carrier": "By Löwdin's projections at x = 0.5 and one k-point, which can make like atoms differ, it has 69% on O7 (mostly p), and 4% on the half of the atoms that is furthest from the defect.", "bonds_and_near_distances_that_change_most_Å_from_0_to_-1": ["Zn1–O7 2.011 → 1.885", "O7–Zn3 1.999 → 1.876", "Zn2–O7 2.003 → 1.880", "O5–O1 3.403 → 3.501", "O5–O4 3.516 → 3.587", "O4–O1 3.413 → 3.479", "Zn2–O9 1.962 → 2.019", "Zn3–O10 1.958 → 2.014", "Zn1–O8 1.960 → 2.013"], "shortest_distances_between_a_vacancy's_neighbours_Å": ["O–O 3.41 → 3.48 (3.21 in the perfect crystal)", "O–O 3.40 → 3.50 (3.21 in the perfect crystal)", "O–O 3.47 → 3.49 (3.21 in the perfect crystal)", "O–O 3.52 → 3.59 (3.24 in the perfect crystal)", "O–O 3.58 → 3.59 (3.24 in the perfect crystal)", "O–O 3.60 → 3.57 (3.24 in the perfect crystal)"], "columns": "atom | place at x = 0, in Å from the defect's middle | move to x = 1, in Å | moments at x = 0 and 1, in μB | Bader charges likewise", "nearest_atoms": ["In1 | -0.77 0.45 1.17 | -0.01 0.01 -0.02 | 0.00 0.00 | 1.89 1.89", "O1 | 0.94 -0.51 0.95 | -0.02 -0.02 0.08 | 0.01 0.00 | -1.27 -1.27", "O2 | -2.55 -0.50 0.78 | -0.01 -0.01 0.00 | 0.00 0.00 | -1.30 -1.30", "O3 | -0.84 2.47 0.79 | 0.00 0.01 0.00 | 0.00 0.00 | -1.30 -1.30", "O4 | -0.97 0.58 -1.65 | -0.03 0.01 0.02 | 0.01 0.00 | -1.29 -1.30", "O5 | 0.79 -2.46 -1.83 | -0.01 -0.06 -0.01 | 0.01 0.00 | -1.28 -1.29", "O6 | -0.85 0.48 3.32 | -0.01 0.01 -0.01 | 0.00 0.00 | -1.31 -1.31", "O7 | 2.62 0.62 -1.87 | -0.06 -0.03 0.04 | 0.82 0.00 | -0.77 -1.29", "Zn1 | 2.35 0.47 -3.85 | 0.01 0.01 0.15 | 0.02 0.00 | 1.32 1.30", "Zn2 | 4.08 -0.53 -1.11 | -0.10 0.08 -0.05 | 0.02 0.00 | 1.32 1.31", "Zn3 | 2.37 2.46 -1.12 | 0.02 -0.12 -0.05 | 0.02 0.00 | 1.32 1.30", "O8 | 2.40 2.35 -4.40 | 0.00 0.01 -0.02 | 0.01 0.00 | -1.30 -1.31", "O9 | 5.62 0.49 -1.80 | 0.04 0.00 0.01 | 0.03 0.00 | -1.30 -1.31", "O10 | 4.01 3.28 -1.79 | 0.02 0.04 0.01 | 0.03 0.00 | -1.29 -1.31"]}, "curves_in_HSE06": {"columns": "x | Q in u½Å | the cell's energy in eV above its own minimum, of In_Zn–v_Zn(0) | of In_Zn–v_Zn(-1). Brackets mark a point that the curve leaves out, as one charge's electrons are changing their state there or before it, and a dash one that wasn't obtained.", "points": ["-2.44 | -5.93 | 2.583 | (5.981)", "-1.76 | -4.28 | 1.387 | 4.216", "-1.14 | -2.76 | 0.593 | 2.712", "-0.56 | -1.35 | 0.145 | 1.528", "0.00 | 0.00 | 0.000 | 0.667", "0.25 | 0.61 | 0.028 | 0.385", "0.50 | 1.22 | 0.110 | 0.175", "0.75 | 1.83 | 0.226 | 0.045", "1.00 | 2.44 | 0.349 | 0.000", "1.44 | 3.52 | (0.610) | 0.152", "1.87 | 4.56 | (1.106) | 0.617", "2.29 | 5.59 | – | 1.419", "2.72 | 6.62 | – | 2.622"]}, "host_crystal": {"primitive_cell_Å": ["3.2354 0.0000 0.0000", "-1.6177 2.8020 0.0000", "0.0000 0.0000 5.2115"], "supercell_matrix": [[2, 4, -1], [1, -3, -1], [-4, -3, -1]], "nearest_image_Å": 12.4, "means_over_directions_in_r²SCAN": {"optical_permittivity": 4.36, "static_permittivity": 9.08, "mean_longitudinal_optical_phonon_meV": 70}, "masses_of_one_band_and_valley_in_HSE06": {"electron": {"density_of_states": 0.25, "harmonic_mean": 0.25}, "hole": {"density_of_states": 1.7, "harmonic_mean": 0.7}}}, "notes_on_the_results": {"notes_with_values_in_HSE06_unless_they_name_another_method": ["In DD-r²SCAN the carrier changes its orbital on the defect between the minima. The curves keep to one orbital, so barriers beyond that change are less sure."]}, "run_times": ["HSE06 relaxation and search for lower electronic states in our DFT code, 3 runs (139 atoms): 19 to 26 s each on one H100.", "HSE06 in our DFT code: both charges' relaxations, the points of both curves, and the searches for lower electronic states (139 atoms): 163 s on one H100.", "HSE06 relaxation of the perfect supercell, and band edges in the primitive cell, in our DFT code (140 atoms): 13 s on one H200.", "HSE06 electron–phonon couplings with the band edges in our DFT code (139 atoms): 114 s on one H100.", "DD-r²SCAN in our DFT code: both charges' relaxations, the points of both curves, and the searches for lower electronic states (139 atoms): 250 s on one H100.", "DD-r²SCAN relaxation of the perfect supercell, and band edges in the primitive cell, in our DFT code (140 atoms): 17 s on one H200.", "HISS in our DFT code: both charges' relaxations, the points of both curves, and the searches for lower electronic states (139 atoms): 227 s on one H100.", "HISS relaxation of the perfect supercell, and band edges in the primitive cell, in our DFT code (140 atoms): 26 s on one H200.", "r²SCAN in our DFT code: both charges' relaxations, the points of both curves, and the searches for lower electronic states (139 atoms): 680 s on 32 vCPUs (AMD EPYC 9755).", "r²SCAN relaxation of the perfect supercell, and band edges in the primitive cell, in our DFT code (140 atoms): 12 s on 32 vCPUs (AMD EPYC)."]}